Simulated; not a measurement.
{"formula": "ScNiSb", "space_group": "F-43m", "property": "band gap's change with temperature", "method": {"name": "the non-adiabatic theory of Allen, Heine and Cardona, with r²SCAN's electrons and harmonic phonons from displaced atoms in a supercell, and a learned potential's thermal expansion", "program": "VASP 6.6.1, with our DFT code for the Born charges, the electronic permittivity and the expansion's effect on the gap; UPET 0.3.1 for the learned potentials; phonopy 4.13.0 to test the phonons; and our own scripts for the force constants, the longest polar waves, Fröhlich's estimate and the expansion", "known_error": "In our tests on tetrahedral group IV, III–V and II–VI semiconductors, 12 slopes near 300 K were typically 12% off measurement, mostly too gentle, and 15 zero-point shifts 40% off (most against the values in Miglio et al., arXiv:2011.12765), mostly too large in size, but other crystals may err far more: in LiH the method missed nearly all of the gap's measured fall from 0 to 300 K."}, "notes": ["Each shift, and each change of the cell, is from the static crystal, whose atoms are at rest. A band edge's shift is positive upward in energy. The edges' wave vectors are the ground state's, and a real or warm crystal may order its valleys otherwise. Excitons, spin–orbit coupling and the phonons' anharmonicity are left out.", "The thermal expansion is by the quasi-harmonic approximation to first order, in the learned potential PET-OMAD, on a structure that the potential relaxed and DFT didn't. Its strains are put on the cell that is given, and DFT gives their effect on the gap.", "Such potentials' expansions are typically 10 to 20% off measurement, and sometimes far more.", "The phonons were calculated in one supercell, of 48 atoms and with one wave vector for its electrons, and interpolated to a mesh of 28×28×28, with a correction for longer polar waves.", "With Sb, spin–orbit coupling can change an edge and its shift.", "Fröhlich's binding, αħω, is what the field of the polar phonons alone would give a carrier at its band edge, and is only for comparison. Its mass is the square of the mean of √m over directions and over the edge's bands, a polar phonon's energy from the edge.", "The gap at 300 K is the ground state's gap without spin–orbit coupling plus the shift, so it has that gap's error."], "caution": "Some of these results are doubtful; see the notes after them.", "values": {"slope_at_300_K_meV_per_K": -0.18, "zero_point_shift_meV": -33, "shift_at_300_K_meV": -68, "change_from_0_to_300_K_meV": -35, "band_gap_at_300_K_in_r²SCAN_eV": 0.29, "by_vibrations_at_a_fixed_lattice": {"slope_at_300_K_meV_per_K": -0.17, "zero_point_shift_meV": -31, "shift_at_300_K_meV": -63}, "by_thermal_expansion": {"slope_at_300_K_meV_per_K": -0.01, "zero_point_shift_meV": -2, "shift_at_300_K_meV": -5}, "valence_edge_at_a_fixed_lattice": {"at": "Γ", "slope_at_300_K_meV_per_K": 0.07, "zero_point_shift_meV": 13, "shift_at_300_K_meV": 26}, "conduction_edge_at_a_fixed_lattice": {"at": "X", "slope_at_300_K_meV_per_K": -0.1, "zero_point_shift_meV": -18, "shift_at_300_K_meV": -37}, "frohlich_coupling": {"hole": 0.17, "electron": 0.25}, "frohlich_binding_meV": {"hole": 5, "electron": 8}, "frohlich_mass_m_e": {"hole": 0.48, "electron": 0.98}, "mean_electronic_permittivity": 16.6, "mean_static_permittivity": 20.7, "mean_polar_phonon_meV": 31, "mean_phonon_meV": 23, "rms_displacement_along_one_axis_pm": {"Sc": {"0 K": 4.3, "300 K": 7.0}, "Ni": {"0 K": 4.1, "300 K": 7.2}, "Sb": {"0 K": 3.3, "300 K": 6.4}}, "volume_change_in_a_learned_potential_percent": {"0 K": 0.45, "300 K": 1.08}}, "measured": ["Measured: band gap 0.38 eV (Arrhenius fit of resistivity)."], "structure": {"cell": {"a": 6.077}, "sites": [["Sc", "4a", 0, 0, 0], ["Ni", "4c", 0.25, 0.25, 0.25], ["Sb", "4b", 0.5, 0.5, 0.5]], "relaxed_in": "r²SCAN", "starting_structure": "a calculated one from the Materials Project"}, "ground_state": {"method": "r²SCAN", "program": "our DFT code", "energy_above_hull_meV_per_atom": 0, "band_gap_eV": 0.36, "band_gap_with_spin_orbit_eV": 0.33, "magnetic_order": "none"}, "notes_on_the_results": {"notes": ["A second learned potential, PET-MAD, gives its own expansion, likewise of a structure that it relaxed, which moves the gap by −2 meV at 0 K and −5 meV at 300 K, with a slope of −0.014 meV/K.", "Halving that mesh moves the shifts at 0 and 300 K by 1 and 1 meV, and the slope by 0.00 meV/K.", "The gap is narrower than any on which the supercell's one wave vector has been tested, so that may screen the vibrations wrongly.", "In VASP's runs for the vibrations, the gap between the wave vectors of the ground state's edges is 0.34 eV before any shift.", "The remaining notes are on the crystal's structure and ground state.", "Without spin–orbit coupling, a narrow gap in r²SCAN of a compound of Sb, Te, Hg or Tl can be too wide as well as too narrow."]}, "run_times": {"this_property": ["Our DFT code, r²SCAN single point, 8 runs (3 atoms): from 5 s (7×7×7 k-mesh) to 6 s (9×9×9 k-mesh) on 4 vCPUs (AMD EPYC), summing to 43 s.", "Our DFT code, r²SCAN DFPT permittivity and Born charges with their ground state (3 atoms, 7×7×7 k-mesh, further k-points of its own for the field's response): 12 s on 4 vCPUs (AMD EPYC).", "The learned potential PET-OMAD, relaxation, and quasi-harmonic phonons in supercells (3-atom unit cell): 34 s on 4 vCPUs (AMD EPYC).", "Our DFT code, r²SCAN single point with band energies, 7 runs (3 atoms, 7×7×7 k-mesh, bands at 34 k-points): 5 to 6 s each on 4 vCPUs (AMD EPYC), summing to 38 s.", "The learned potential PET-MAD, relaxation, and quasi-harmonic phonons in supercells (3-atom unit cell): 47 s on 4 vCPUs (AMD EPYC)."]}}